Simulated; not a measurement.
{"formula": "RuBe2", "space_group": "P6_3/mmc", "property": "phonon spectrum", "method": {"name": "harmonic phonons by finite displacements in r²SCAN", "program": "The DFT code for the forces and phonopy 4.13 for the interpolation, with our own scripts for the force constants and sums", "known_error": "In our tests on crystals that r²SCAN makes magnetic metals, the highest optical frequency at Γ, without any longitudinal shift, was typically 4% from the measured one and at worst 19% (12 crystals), but it gave a stable ferromagnet (hcp Co) a large imaginary mode in two programs."}, "notes": ["The force constants are from frozen waves at 8 distinct wavevectors, on a superlattice that is at least 14 Å across.", "The electrons are smeared by 0.15 eV, which weakens any anomaly that comes from the Fermi surface.", "The sums over the modes are given whether or not the crystal survives to each temperature, and leave out anharmonicity, thermal expansion, the electrons' part and the spins' part.", "The k-points can move a metal's low modes far: in our tests a denser mesh raised one by half in one metal, and made a large imaginary one real in another.", "The spectrum is that of this magnetic state, and weak moments that the real metal lacks could hide an instability.", "An instability that the Fermi surface causes between the calculated wavevectors could be missed, as could a weak one to a uniform strain.", "The Debye temperature is that of a Debye spectrum with the same mean frequency, and can lie far from the usual one, which rests on the sound waves.", "The dispersion's lines are in the reciprocal axes of the conventional cell, and run from Γ up to the wave that doubles the primitive cell. A point with * is interpolated, which is least sure for the lowest branches, and can make a real mode imaginary.", "The remaining notes are on the crystal's structure and ground state.", "A real form can lie above another if it is made at high pressure or temperature. DFT can also misrank two forms, as r²SCAN puts rutile above anatase, and hcp Co above bcc."], "caution": "Some of these results are doubtful; see the notes after them.", "values": {"has_imaginary_modes": false, "highest_frequency_cm-1": 798, "optical_frequencies_at_gamma_cm-1": [148, 148, 179, 179, 185, 191, 196, 196, 209, 368, 371, 371, 376, 377, 388, 388, 389, 389, 468, 495, 495, 501, 501, 592, 592, 604, 636, 636, 645, 645, 690, 760, 798], "frequencies_at_zone_boundary_cm-1": {"A": [101, 101, 101, 101, 148, 148, 199, 199, 199, 199, 202, 202, 372, 372, 372, 372, 374, 374, 404, 404, 433, 433, 433, 433, 563, 563, 563, 563, 641, 641, 641, 641, 654, 654, 784, 784], "M": [133, 141, 145, 145, 148, 162, 163, 171, 182, 187, 207, 209, 350, 360, 374, 376, 385, 450, 456, 459, 460, 472, 483, 489, 510, 511, 571, 574, 584, 587, 596, 622, 673, 691, 714, 748], "L": [140, 140, 150, 150, 154, 154, 160, 160, 195, 195, 201, 201, 362, 362, 404, 404, 412, 412, 424, 424, 463, 463, 477, 477, 536, 536, 554, 554, 600, 600, 607, 607, 678, 678, 732, 732]}, "dispersion_cm-1": {"(ζ, 0, 0)": {"ζ = 0": [0, 0, 0, 148, 148, 179, 179, 185, 191, 196, 196, 209, 368, 371, 371, 376, 377, 388, 388, 389, 389, 468, 495, 495, 501, 501, 592, 592, 604, 636, 636, 645, 645, 690, 760, 798], "ζ = 1/4*": [93, 95, 133, 144, 149, 154, 175, 178, 190, 194, 198, 200, 359, 367, 377, 379, 386, 393, 402, 419, 428, 481, 491, 492, 503, 503, 589, 590, 590, 612, 622, 640, 650, 692, 739, 770], "ζ = 1/2": [133, 141, 145, 145, 148, 162, 163, 171, 182, 187, 207, 209, 350, 360, 374, 376, 385, 450, 456, 459, 460, 472, 483, 489, 510, 511, 571, 574, 584, 587, 596, 622, 673, 691, 714, 748]}, "(ζ, ζ, 0)": {"ζ = 0": [0, 0, 0, 148, 148, 179, 179, 185, 191, 196, 196, 209, 368, 371, 371, 376, 377, 388, 388, 389, 389, 468, 495, 495, 501, 501, 592, 592, 604, 636, 636, 645, 645, 690, 760, 798], "ζ = 1/3": [132, 134, 134, 148, 148, 161, 161, 185, 194, 194, 202, 207, 349, 377, 377, 407, 407, 422, 439, 448, 448, 486, 501, 501, 514, 514, 566, 566, 569, 586, 586, 652, 689, 700, 700, 715], "ζ = 1/2": [133, 141, 145, 145, 148, 162, 163, 171, 182, 187, 207, 209, 350, 360, 374, 376, 385, 450, 456, 459, 460, 472, 483, 489, 510, 511, 571, 574, 584, 587, 596, 622, 673, 691, 714, 748]}, "(0, 0, ζ)": {"ζ = 0": [0, 0, 0, 148, 148, 179, 179, 185, 191, 196, 196, 209, 368, 371, 371, 376, 377, 388, 388, 389, 389, 468, 495, 495, 501, 501, 592, 592, 604, 636, 636, 645, 645, 690, 760, 798], "ζ = 1/4*": [54, 54, 87, 134, 134, 177, 187, 187, 196, 200, 200, 207, 371, 371, 375, 376, 377, 377, 377, 408, 408, 445, 464, 464, 533, 533, 584, 584, 622, 638, 638, 644, 644, 679, 769, 795], "ζ = 1/2": [101, 101, 101, 101, 148, 148, 199, 199, 199, 199, 202, 202, 372, 372, 372, 372, 374, 374, 404, 404, 433, 433, 433, 433, 563, 563, 563, 563, 641, 641, 641, 641, 654, 654, 784, 784]}}, "density_of_states": {"bin_width_cm-1": 40, "percent_of_modes": [0, 0, 2, 14, 12, 5, 0, 0, 1, 13, 8, 8, 5, 5, 9, 6, 4, 4, 4, 1]}, "mean_frequency_cm-1": 401, "mean_frequency_by_element_cm-1": {"Ru": 172, "Be": 516}, "debye_temperature_of_the_mean_frequency_K": 770, "widest_gap_cm-1": 140, "branch_groups": [{"branches": 12, "range_cm-1": [0, 209], "kinetic_energy_percent": {"Ru": 97}}, {"branches": 24, "range_cm-1": [349, 798], "kinetic_energy_percent": {"Be": 99}}], "zero_point_energy_meV_per_atom": 74.7, "vibrational_free_energy_meV_per_atom": {"50 K": 75, "100 K": 74, "200 K": 67, "298 K": 53, "600 K": -22, "1000 K": -176}, "vibrational_entropy_J_per_K_mol_atoms": {"50 K": 0.6, "100 K": 3.3, "200 K": 10.0, "298 K": 16.3, "600 K": 30.8, "1000 K": 42.8}, "isochoric_heat_capacity_J_per_K_mol_atoms": {"50 K": 1.9, "100 K": 6.2, "200 K": 13.5, "298 K": 18.0, "600 K": 22.8, "1000 K": 24.1}, "isochoric_specific_heat_at_298_K_J_per_g_K": 0.454, "mean_on_site_force_constant_N_per_m": {"Ru": 195, "Be": 150}, "rms_displacement_along_one_axis_at_298_K_Å": {"Ru": 0.057, "Be": 0.074}, "rms_displacement_along_one_axis_at_0_K_Å": {"Ru": 0.032, "Be": 0.063}, "rms_displacement_by_axis_at_298_K_Å": {"Ru": {"c": 0.056, "perpendicular to c": 0.057}, "Be": {"c": 0.074, "perpendicular to c": 0.074}}}, "structure": {"cell": {"a": 4.322, "c": 7.016}, "sites": [["Ru", "4f", "1/3", "2/3", 0.0617], ["Be", "2a", 0, 0, 0], ["Be", "6h", 0.8308, 0.6616, 0.25]], "relaxed_in": "r²SCAN", "starting_structure": "a calculated one from the Materials Project"}, "ground_state": {"method": "r²SCAN", "program": "dft", "energy_above_hull_meV_per_atom": 91, "magnetic_order": "ferromagnetic", "kind_of_order_is_decided_in_this_method": false}, "notes_on_the_results": {"notes": ["Those differ slightly, which adds to the error of any difference between the runs, and can by itself fail a check.", "The zone's boundary is listed only where a wave doubles the cell. The softest mode there has 90% of its kinetic energy on Ru and 10% on Be, and moves the atoms mostly perpendicular to c. Ru moves furthest.", "The forces are those of its calculated ferromagnetic order at 0 K.", "The remaining notes are on the crystal's structure and ground state.", "The crystal lies 91 meV per atom above another structure of this formula, one from our own calculations in space group P-62m.", "The magnetic order is undecided, since the lowest states are too close to rank with confidence. DFT often gives a metal weak moments that the real one lacks, so this one's may not be real.", "The ground state leaves out spin–orbit coupling, which is strong on Ru, and can change or remove the moments, and with them the order and any gap."]}, "run_times": {"this_property": ["r²SCAN single point, 27 runs (spin-polarised): from 22 s (12 atoms, 1,152 k-points) to 13 min (36 atoms, 384 k-points) on 16 vCPUs, summing to 2.2 h.", "r²SCAN single point, 13 runs (72 atoms, 192 k-points, spin-polarised): 64 min to 2.5 h each on 16 vCPUs, summing to 24 h.", "phonopy, phonon spectrum and thermal properties from given force constants (12 atoms): 2 s on 4 vCPUs (AMD EPYC).", "phonopy, phonon density of states from given force constants (12 atoms): 2 s on 4 vCPUs (AMD EPYC).", "phonopy, phonon dispersion from given force constants (12 atoms): 2 s on 4 vCPUs (AMD EPYC).", "Together these used 425 vCPU-hours."]}}